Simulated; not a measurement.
{"formula": "Mo2S3", "space_group": "P2_1/m", "property": "pair of antisites", "of": {"defect": "Mo and S on each other's sites", "charge": 0}, "method": {"name": "r²SCAN supercell, relaxed in a fixed cell", "program": "dft", "known_error": "It wasn't checked against measurement; in seven tests a larger cell changed it by up to 0.34 eV, and may change it by more where the two atoms aren't neighbours or leave their sites."}, "notes": ["Those differ slightly, which adds to the error of any difference between the runs, and can by itself fail a check.", "Two nearby atoms of unlike elements, from among Mo and S, were exchanged in a ferromagnetic supercell of 60 atoms that repeats every 9.5 Å, and all atoms were relaxed in the fixed cell.", "An element's sites are numbered in the order in which the structure lists them."], "caution": "Some of these results are doubtful; see the notes after them.", "structure": {"cell": {"a": 6.138, "b": 3.208, "c": 8.693, "beta": 102.66}, "sites": [["Mo", "2e", 0.1072, 0.25, 0.1233], ["Mo", "2e", 0.3147, 0.25, 0.511], ["S", "2e", 0.5043, 0.25, 0.3043], ["S", "2e", 0.7266, 0.25, 0.0142], ["S", "2e", 0.9706, 0.25, 0.6578]], "relaxed_in": "r²SCAN", "starting_structure": "a measured one from the Crystallography Open Database"}, "values": {"energy_to_exchange_two_nearby_atoms_eV": 6.06}, "ground_state": {"method": "r²SCAN", "program": "dft", "energy_above_hull_meV_per_atom": 63, "magnetic_order": "ferromagnetic", "kind_of_order_is_decided_in_this_method": false}, "notes_on_the_results": {"notes": ["The cheapest pair that stays exchanged is Mo1–S2 (2.36 Å), whose exchange takes 6.06 eV.", "The mean distance to the atoms that were nearest to each site goes from 2.41 to 2.67 Å with S on Mo1's site (3 S and 1 Mo, which end at 2.02 to 3.40 Å) and from 2.35 to 2.38 Å with Mo on S2's site (1 S and 2 Mo). The distances that shorten by 0.4 Å or more, to under 3.6 Å, are 1 Mo–S from 3.21 to 2.75 Å, 1 Mo–Mo from 3.96 to 3.43 Å, 1 S–S from 3.24 to 2.82 Å, 2 S–S from 3.96 to 3.48 Å and 1 S–S from 4.33 to 3.54 Å. Besides, 2 S and 1 Mo move by 0.6 to 0.9 Å.", "It changes the crystal's net moment by −1.67 μB. The supercell loses most of its net moment, so a lone defect's effect on the moment may be very different.", "The swap is set against the supercell relaxed without it, which lies 0.10 eV under the undistorted crystal. A learned potential (PET-OMat) gave DFT its first guesses. It also pushed the atoms around this pair to look for other minima, and the lowest that it reached in that way went back in DFT. Also relaxed: Mo1–S3 (2.61 Å), 0.27 eV higher; Mo2–S2 (4.55 Å), 0.50 eV higher; another Mo2–S2 (4.55 Å), 0.50 eV higher; Mo2–S3 (2.70 Å), 0.61 eV higher; Mo1–S1 (2.60 Å) from a pushed guess, 0.74 eV higher; Mo1–S1 (2.60 Å) from its first guess, 0.76 eV higher; Mo2–S1 (3.97 Å), 0.92 eV higher; Mo2–S3 (4.19 Å) from its first guess, 1.23 eV higher; Mo2–S3 (4.19 Å) from a pushed guess, 1.60 eV higher; Mo2–S3 (3.95 Å), 1.71 eV higher. Part of that comparison is only on the relaxation's coarser k-points. Mo1–S2 (2.32 Å), Mo2–S1 (2.34 Å), Mo2–S3 (2.58 Å) and Mo2–S1 (2.37 Å) don't count, since on relaxing one of the two atoms goes back to its own site. Further pairs were relaxed only with that potential, which puts Mo2–S2 (4.79 Å) higher, though it can misrank them, but can't rule out Mo2–S2 (4.49 Å). The relaxation kept any symmetry that the pair has, which may be all that stops its atoms from going back.", "The remaining notes are on the crystal's structure and ground state.", "The magnetic order is undecided, since the lowest states are too close to rank with confidence. DFT often gives a metal weak moments that the real one lacks, so this one's may not be real."]}, "run_times": {"this_property": ["The learned potential PET-OMat, relaxations of a supercell with an antisite pair, 2 runs (60 atoms): 45 s (12 defect positions) and 52 s (3 defect positions) on 16 vCPUs (Intel Xeon).", "r²SCAN relaxation in a fixed cell, 20 runs (60 atoms, 3×3×3 k-mesh, spin-polarised): from 4.3 min (6 steps) to 26 min (27 steps) on 16 vCPUs, summing to 4.7 h.", "r²SCAN single point, 33 runs (spin-polarised): from 24 s (10 atoms, 900 k-points) to 4.6 min (60 atoms, 3×3×3 k-mesh) on 16 vCPUs, summing to 96 min.", "r²SCAN single point (10 atoms, 162 k-points, spin-polarised): 21 s on 4 vCPUs (AMD EPYC).", "r²SCAN single point, 4 runs (60 atoms, 150 k-points, spin-polarised): 5.9 to 10 min each on 32 vCPUs (AMD EPYC), summing to 31 min.", "r²SCAN relaxation in a fixed cell (60 atoms, 3×3×3 k-mesh, spin-polarised, 21 steps): 1.9 h on 16 vCPUs (AMD EPYC).", "r²SCAN relaxation in a fixed cell (60 atoms, 3×3×3 k-mesh, spin-polarised, 23 steps): 79 min on 32 vCPUs (Intel Xeon).", "Together these used 191 vCPU-hours.", "Its runs, timed or not, include those on the perfect crystal."]}}